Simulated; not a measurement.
{"material": "amorphous SiO₂/largely crystalline HfO₂ with an oxide layer of 50% Al and 50% Mg", "family": "dipole layers between amorphous silica and largely crystalline hafnia", "design": {"dopant": "Al", "codopant": "Mg", "share": 50}, "added_cations_1e14_per_cm2": {"Al": 3.63, "Mg": 3.63}, "method": "Learned potentials made this structure. NEP89 quenched the two films, and PET-MAD relaxed them, and then, with every mass set to 25 u, melted the middle of the stack at 5000 K, held it at 3200 K for 4.5 ps, cooled it to 1400 K in 9 ps and then to 100 K, and relaxed it. r²SCAN at 500 eV (PAW, Γ point, dipole correction) then relaxed it for up to 12 steps, towards 0.12 eV/Å. Atoms tagged 0 stayed where the potentials put them, and those tagged 2 moved as one body. The undoped stacks' and crystalline oxides' values were calculated beforehand in the DFT code, with the same PAW files. A threshold shift is the vacuum step of a blank, which is the same stack with a layer of HfO₂, less this stack's.", "check_against_measurements": "This method missed its check: for six elements, differences between mean shifts were 0.32 V off, where 0.25 was allowed and predicting no change gives 0.44. That supports a large change's direction, and not its size. The other quantities are unchecked. Measured with Al alone, in other stacks: +40 mV for each 10¹⁴/cm² (Suarez-Segovia et al., IEEE Electron Device Letters), and +0.12 V for 0.56 nm of its oxide (Zheng et al., IEEE Transactions on Electron Devices, 2022).", "limits": "There is no silicon channel, gate metal or fixed charge, and the layer was put at the interface by hand. The potentials have no explicit long-range electrostatics. PET-MAD's energies favour large dipoles more than r²SCAN's do, so it probably exaggerates differences between layers. The slab's free faces can set its gap. The melt's height is fixed by an assumed volume for each oxide, which the added thickness mostly repeats.", "note": "This is one small glass. Its step scatters from glass to glass by 0.6 to 1.2 V, depending on the layer, so only the mean of many is a prediction. A state's shares are as the DFT code divides it among the atoms, and another division would give other shares.", "zero_of_the_shifts": "The blank only adds HfO₂ to HfO₂, which should shift nothing, yet its vacuum step lies 0.26 ± 0.05 V from that of the stack with no layer, for an unknown cause. So the zero of these shifts is unsure by about that much, and those from the blank were mostly more negative than the measured ones.", "threshold_shift_of_all_cells_V": {"mean": -0.264, "standard_error": 0.083, "cells": 128, "mean_from_the_stack_with_no_layer": 0.0}, "r2SCAN": {"vacuum_step_hafnia_less_silica_eV": -1.695, "slab_gap_eV": 4.014, "highest_filled_state_shares": {"O": 0.95, "Si": 0.03, "Hf": 0.0, "Al": 0.0, "Mg": 0.02}, "lowest_empty_state_shares": {"O": 0.41, "Si": 0.0, "Hf": 0.59, "Al": 0.0, "Mg": 0.0}, "threshold_shift_V": -0.228, "largest_force_left_eV_per_angstrom": 0.08, "dopants": {"Al": {"effective_coordination_number": 3.95, "oxygen_bond_angstrom": 1.775, "share_of_its_oxygens_on_Si": 0.33, "share_of_its_oxygens_on_Hf": 0.67}, "Mg": {"effective_coordination_number": 4.31, "oxygen_bond_angstrom": 2.043, "share_of_its_oxygens_on_Si": 0.47, "share_of_its_oxygens_on_Hf": 0.71}}, "Si_O_Si_bridges": 42, "oxygens_on_one_Si": 12, "O_O_bonds": 0}, "structure_from_the_learned_potentials": {"cell_angstrom": [10.5, 10.5, 28.0], "elements": "O O O O O Si O Si O O O O Si O Si O Si O Si O O O O Si O Si Si Si O Si O O O Si O Si Si O Si Si O O Si O O Si O Si O O O O O O O Si Si O O O O Si O O O O O O Si O O Si O O O O Hf O Hf Hf Hf Hf O O O O O O O Hf O O O O O O Hf O Hf Hf O O O O O O Hf O O O O Hf O Hf O O O Hf O Hf O O O O Hf O O O O O Hf Hf Hf O O Hf Hf O O Hf O Hf Hf Hf O Al Al Mg Mg Mg Al O O O O O O O Al Mg O O", "tags": "111010001010100110011111111010010001111111010010001100111010000001000010112111222221212221211121221211112122112121212222221122122212111112112112111111111111111111", "positions_angstrom": [[5.03, 3.499, 12.021], [2.189, 7.953, 9.869], [6.532, 7.989, 11.452], [7.817, 4.798, 7.874], [10.364, 2.88, 12.291], [1.522, 1.25, 6.123], [5.402, 3.393, 7.617], [4.64, 0.647, 6.254], [4.354, 9.304, 12.548], [2.52, 8.545, 5.303], [4.112, 4.457, 9.705], [1.077, 5.396, 6.604], [4.454, 0.498, 9.345], [9.558, 6.74, 7.835], [8.636, 4.002, 6.718], [9.449, 0.921, 8.975], [0.128, 10.408, 12.919], [3.071, 0.876, 6.009], [10.462, 2.067, 8.476], [1.438, 0.774, 13.195], [0.395, 8.791, 13.223], [7.552, 6.914, 9.362], [4.167, 1.92, 13.924], [9.451, 5.576, 11.546], [2.447, 3.362, 11.493], [1.716, 4.842, 15.237], [5.72, 9.396, 11.714], [1.106, 8.886, 6.02], [8.62, 5.162, 12.872], [4.436, 5.568, 5.622], [0.708, 10.421, 5.56], [0.564, 2.93, 9.723], [4.964, 9.688, 5.62], [10.241, 6.297, 6.416], [1.336, 2.779, 5.517], [7.765, 0.889, 12.749], [3.935, 3.298, 10.845], [8.156, 1.18, 11.203], [5.439, 2.892, 13.482], [9.11, 0.204, 10.349], [5.912, 4.118, 14.438], [9.018, 4.966, 10.105], [2.011, 4.146, 6.15], [10.437, 10.241, 11.236], [1.316, 8.785, 7.647], [4.153, 4.334, 8.102], [4.194, 1.893, 10.103], [5.995, 3.208, 6.093], [0.04, 7.7, 5.638], [4.352, 5.691, 7.243], [6.868, 2.059, 13.38], [0.616, 5.79, 14.47], [7.597, 3.036, 5.987], [9.241, 5.176, 5.748], [3.055, 10.241, 9.163], [0.836, 3.524, 11.225], [7.884, 7.888, 10.573], [9.753, 3.099, 7.459], [8.362, 9.316, 10.032], [5.626, 4.54, 5.228], [3.855, 8.33, 7.542], [4.02, 8.399, 5.912], [4.667, 7.1, 5.176], [5.421, 1.825, 5.488], [1.115, 1.322, 7.668], [5.489, 10.153, 10.299], [2.792, 3.655, 7.503], [5.012, 0.698, 7.838], [2.661, 8.774, 8.564], [3.067, 4.83, 5.108], [0.542, 5.195, 11.502], [8.626, 5.834, 8.804], [5.969, 8.606, 18.949], [7.612, 0.797, 17.397], [2.278, 1.982, 22.891], [3.229, 8.162, 14.991], [5.779, 10.162, 17.636], [5.83, 6.897, 14.906], [7.528, 8.38, 22.464], [2.276, 5.794, 21.369], [0.527, 8.381, 22.466], [0.528, 3.13, 22.466], [7.528, 6.907, 21.076], [9.954, 9.445, 15.758], [0.527, 9.632, 20.882], [3.208, 5.336, 15.016], [0.528, 1.658, 21.076], [5.778, 7.235, 22.89], [0.528, 4.382, 20.883], [7.439, 5.388, 14.682], [9.275, 9.674, 22.837], [2.115, 3.358, 19.049], [2.315, 0.909, 19.243], [2.265, 6.318, 19.079], [9.276, 1.982, 22.89], [9.28, 3.292, 18.398], [4.028, 8.38, 22.467], [7.526, 1.657, 21.076], [3.988, 9.809, 14.434], [5.776, 5.794, 21.368], [1.259, 4.739, 16.818], [0.469, 1.101, 17.318], [5.82, 0.883, 19.305], [8.292, 7.412, 14.626], [2.277, 7.233, 22.892], [7.376, 5.85, 17.024], [5.776, 0.544, 21.366], [9.277, 7.233, 22.891], [5.792, 6.158, 19.284], [6.082, 3.304, 18.608], [4.025, 4.38, 20.885], [0.308, 7.416, 18.726], [7.527, 9.631, 20.88], [4.23, 7.562, 18.895], [4.025, 9.63, 20.883], [9.145, 8.59, 18.862], [2.275, 9.675, 22.84], [2.276, 0.545, 21.367], [0.527, 6.908, 21.077], [9.277, 0.545, 21.365], [5.777, 1.984, 22.891], [5.776, 4.426, 22.842], [4.234, 1.156, 17.355], [9.24, 6.058, 19.182], [7.527, 3.129, 22.466], [4.027, 1.658, 21.077], [8.867, 4.302, 15.421], [4.027, 6.906, 21.08], [7.525, 4.381, 20.883], [2.274, 4.424, 22.843], [7.633, 2.167, 18.91], [9.277, 5.794, 21.367], [7.544, 7.241, 18.573], [2.603, 0.466, 15.414], [9.35, 0.856, 19.325], [2.329, 0.039, 17.417], [4.161, 2.456, 18.843], [9.276, 4.423, 22.84], [1.06, 9.074, 17.963], [9.371, 10.099, 17.507], [5.778, 9.675, 22.839], [0.443, 2.25, 18.946], [10.238, 7.676, 14.971], [4.027, 3.129, 22.467], [3.835, 9.191, 17.774], [2.366, 1.839, 14.248], [2.458, 4.789, 18.078], [9.349, 4.969, 17.242], [0.837, 8.234, 11.182], [10.056, 3.902, 13.895], [4.131, 6.729, 15.44], [7.466, 8.7, 16.984], [10.265, 6.883, 16.882], [6.791, 10.091, 12.748], [4.363, 6.609, 17.19], [1.497, 3.321, 14.627], [5.691, 9.659, 15.47], [9.181, 0.489, 13.478], [6.867, 8.255, 15.383], [5.647, 4.991, 17.671], [3.957, 4.059, 17.628], [9.27, 7.245, 11.33]]}, "structure_after_r2SCAN": {"cell_angstrom": [10.5, 10.5, 28.0], "elements": "O O O O O Si O Si O O O O Si O Si O Si O Si O O O O Si O Si Si Si O Si O O O Si O Si Si O Si Si O O Si O O Si O Si O O O O O O O Si Si O O O O Si O O O O O O Si O O Si O O O O Hf O Hf Hf Hf Hf O O O O O O O Hf O O O O O O Hf O Hf Hf O O O O O O Hf O O O O Hf O Hf O O O Hf O Hf O O O O Hf O O O O O Hf Hf Hf O O Hf Hf O O Hf O Hf Hf Hf O Al Al Mg Mg Mg Al O O O O O O O Al Mg O O", "tags": "111010001010100110011111111010010001111111010010001100111010000001000010112111222221212221211121221211112122112121212222221122122212111112112112111111111111111111", "positions_angstrom": [[5.174, 3.556, 11.985], [2.242, 7.909, 9.843], [6.739, 8.088, 11.54], [7.817, 4.798, 7.874], [10.487, 2.863, 12.287], [1.522, 1.25, 6.123], [5.402, 3.393, 7.617], [4.64, 0.647, 6.254], [4.423, 9.25, 12.508], [2.52, 8.545, 5.303], [4.139, 4.44, 9.702], [1.077, 5.396, 6.604], [4.482, 0.471, 9.341], [9.558, 6.74, 7.835], [8.636, 4.002, 6.718], [9.445, 0.928, 8.948], [0.254, 10.42, 12.893], [3.071, 0.876, 6.009], [10.462, 2.067, 8.476], [1.492, 0.838, 13.263], [0.596, 8.803, 13.11], [7.568, 6.896, 9.422], [4.461, 1.925, 13.848], [9.607, 5.563, 11.484], [2.556, 3.287, 11.484], [2.154, 4.918, 15.092], [5.775, 9.407, 11.667], [1.106, 8.886, 6.02], [8.833, 5.183, 12.841], [4.436, 5.568, 5.622], [0.708, 10.421, 5.56], [0.616, 2.899, 9.71], [4.964, 9.688, 5.62], [10.241, 6.297, 6.416], [1.336, 2.779, 5.517], [7.854, 0.906, 12.734], [4.048, 3.282, 10.845], [8.206, 1.126, 11.177], [5.679, 2.987, 13.435], [9.202, 0.192, 10.327], [6.171, 4.2, 14.399], [9.092, 4.959, 10.074], [2.011, 4.146, 6.15], [10.552, 10.306, 11.202], [1.316, 8.785, 7.647], [4.153, 4.334, 8.102], [4.317, 1.854, 10.148], [5.995, 3.208, 6.093], [0.04, 7.7, 5.638], [4.352, 5.691, 7.243], [7.122, 2.185, 13.347], [0.973, 5.801, 14.363], [7.597, 3.036, 5.987], [9.241, 5.176, 5.748], [3.063, 10.239, 9.183], [0.952, 3.477, 11.198], [8.019, 7.89, 10.581], [9.753, 3.099, 7.459], [8.513, 9.284, 9.983], [5.626, 4.54, 5.228], [3.855, 8.33, 7.542], [4.02, 8.399, 5.912], [4.667, 7.1, 5.176], [5.421, 1.825, 5.488], [1.115, 1.322, 7.668], [5.546, 10.073, 10.217], [2.792, 3.655, 7.503], [5.012, 0.698, 7.838], [2.661, 8.774, 8.564], [3.067, 4.83, 5.108], [0.682, 5.149, 11.42], [8.626, 5.834, 8.804], [6.518, 8.527, 18.884], [8.17, 0.756, 17.337], [2.843, 1.902, 22.793], [3.786, 8.39, 15.123], [6.326, 10.107, 17.58], [6.253, 6.957, 14.921], [8.093, 8.299, 22.366], [2.841, 5.713, 21.271], [1.092, 8.3, 22.369], [1.093, 3.049, 22.368], [8.093, 6.826, 20.978], [10.464, 9.453, 15.678], [1.092, 9.551, 20.784], [3.59, 5.53, 14.799], [1.093, 1.578, 20.979], [6.344, 7.154, 22.792], [1.093, 4.301, 20.786], [7.78, 5.392, 14.666], [9.84, 9.593, 22.74], [2.673, 3.335, 18.877], [2.883, 0.856, 19.125], [2.806, 6.238, 19.027], [9.842, 1.902, 22.792], [9.842, 3.235, 18.304], [4.593, 8.299, 22.37], [8.092, 1.576, 20.978], [4.557, 9.977, 14.368], [6.342, 5.713, 21.27], [1.817, 4.824, 16.698], [1.023, 1.04, 17.245], [6.357, 0.843, 19.215], [8.704, 7.414, 14.551], [2.842, 7.152, 22.795], [7.833, 5.851, 16.931], [6.341, 0.464, 21.268], [9.842, 7.152, 22.794], [6.327, 6.087, 19.187], [6.632, 3.247, 18.494], [4.59, 4.299, 20.787], [0.846, 7.326, 18.611], [8.092, 9.55, 20.783], [4.763, 7.5, 18.853], [4.59, 9.549, 20.785], [9.71, 8.529, 18.797], [2.84, 9.594, 22.743], [2.842, 0.464, 21.269], [1.093, 6.827, 20.979], [9.842, 0.464, 21.267], [6.342, 1.903, 22.793], [6.342, 4.345, 22.745], [4.788, 1.076, 17.207], [9.778, 5.982, 19.088], [8.092, 3.048, 22.369], [4.592, 1.577, 20.98], [9.223, 4.286, 15.369], [4.592, 6.825, 20.982], [8.09, 4.3, 20.785], [2.839, 4.344, 22.746], [8.188, 2.132, 18.828], [9.843, 5.713, 21.27], [8.086, 7.2, 18.498], [3.025, 0.477, 15.314], [9.912, 0.813, 19.241], [2.868, -0.063, 17.301], [4.696, 2.376, 18.693], [9.842, 4.342, 22.742], [1.61, 8.979, 17.856], [9.91, 10.06, 17.455], [6.343, 9.594, 22.742], [1.022, 2.203, 18.856], [10.63, 7.678, 14.893], [4.592, 3.048, 22.37], [4.394, 9.153, 17.794], [2.626, 1.816, 14.185], [3.066, 4.784, 17.913], [9.82, 4.927, 17.156], [0.938, 8.26, 11.159], [10.408, 3.951, 13.863], [4.544, 6.838, 15.411], [8.001, 8.666, 16.936], [10.677, 6.863, 16.788], [6.649, 10.291, 12.769], [4.721, 6.504, 17.149], [1.904, 3.387, 14.52], [6.262, 9.716, 15.43], [9.231, 0.348, 13.427], [7.348, 8.277, 15.343], [6.151, 4.937, 17.573], [4.51, 3.941, 17.438], [9.43, 7.233, 11.264]]}, "run_times": ["melt and quench of 2 cells with the learned potential PET-MAD, 64 runs (162 atoms): 2,383 to 5,736 s each on 4 vCPUs (AMD EPYC, Intel Xeon).", "r²SCAN relaxation, 128 runs (162 atoms): 90 to 1,083 s each on 16 vCPUs (AMD EPYC, Intel Xeon).", "HSE06 single point, 4 runs (162 atoms): 473 to 665 s each on 16 vCPUs (AMD EPYC, Intel Xeon)."]}